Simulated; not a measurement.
{"material": "an amorphous solid of 13.0% La₂O₃, 24.0% B₂O₃, 10.0% SiO₂, 53.0% MgO by moles", "nominal_atomic_percent": {"B": 14.95, "La": 8.1, "Mg": 16.51, "O": 57.32, "Si": 3.12}, "how_its_cells_were_made": "The learned potential PET-MAD-S 1.6 cooled 6 melts of about 98 atoms (starting temperature 2900 to 4400 K) at 79 to 120 K/ps, with its pressure corrected to DFT's, to 45% of their starting temperature, and then to 300 K in a few ps. VASP, in r²SCAN+rVV10 without spin, then relaxed each glass's atoms and volume at 0 K. Springs kept the hot anions from pairing. So fast a quench leaves more disorder than a real glass has, and the composition may really crystallise or unmix.", "cell": "Number 2 of 6. One cell's values scatter about the glass's.", "atoms_in_the_cell": {"B": 16, "La": 8, "Mg": 17, "O": 59, "Si": 3}, "structure": {"method": "A learned potential's quench, last relaxed in r²SCAN+rVV10 by our DFT code.", "cubic_cell_side_angstrom": 10.673, "positions_angstrom": {"B": [[8.97, 3.71, 10.26], [1.57, 5.54, 1.16], [3.74, 3.31, 4.27], [9.82, 7.78, 3.93], [1.6, 7.38, 5.3], [2.47, 0.01, 7.32], [4.03, 0.51, 8.38], [5.59, 7.17, 8.43], [8.6, 10.11, 9.09], [3.69, 0.86, 0.21], [4.35, 3.66, 8.98], [6.53, 1.1, 2.32], [8.45, 5.82, 6.51], [0.56, 9.69, 0.14], [0.39, 2.7, 3.95], [8.32, 0.28, 6.14]], "La": [[9.86, 6.84, 9.66], [1.09, 2.49, 10.31], [6.69, 8.06, 4.63], [0.7, 10.59, 4.52], [5.26, 5.0, 6.5], [4.01, 8.23, 0.69], [6.53, 1.58, 9.99], [5.55, 1.24, 5.72]], "Mg": [[0.25, 5.4, 5.1], [6.36, 5.06, 10.33], [9.59, 8.5, 6.65], [3.36, 6.02, 3.28], [4.12, 0.78, 2.61], [0.76, 7.79, 1.74], [8.15, 3.36, 5.03], [9.49, 4.99, 2.39], [9.01, 2.12, 2.15], [3.81, 3.52, 1.33], [8.15, 9.49, 1.04], [10.26, 3.82, 7.6], [10.51, 0.44, 8.05], [2.06, 2.86, 6.64], [3.73, 8.31, 7.03], [6.28, 3.97, 3.17], [6.37, 9.38, 8.11]], "O": [[2.49, 8.49, 5.36], [7.62, 3.58, 10.09], [4.12, 4.19, 3.19], [1.73, 9.03, 0.48], [7.31, 10.02, 6.43], [7.02, 8.25, 2.02], [0.91, 2.25, 5.14], [10.65, 1.66, 3.08], [5.65, 7.73, 7.13], [5.44, 6.3, 0.93], [4.77, 3.71, 10.3], [9.16, 4.63, 6.21], [7.68, 0.72, 1.6], [3.41, 3.84, 5.47], [3.55, 1.21, 9.55], [1.3, 10.4, 6.86], [0.12, 8.57, 3.35], [5.14, 8.1, 9.33], [9.62, 10.57, 6.22], [2.43, 6.55, 1.63], [4.57, 10.61, 0.65], [3.28, 6.44, 7.27], [3.78, 1.97, 4.08], [8.93, 6.71, 7.44], [9.73, 6.45, 3.71], [8.03, 5.99, 0.86], [4.32, 7.75, 3.46], [6.03, 0.37, 3.34], [4.69, 9.55, 5.36], [7.5, 9.62, 9.8], [9.52, 9.24, 8.53], [1.94, 6.33, 4.53], [3.04, 1.67, 1.11], [5.22, 3.17, 8.05], [0.24, 5.93, 1.1], [1.19, 4.74, 6.94], [0.64, 2.27, 8.08], [10.06, 8.98, 0.59], [5.83, 2.23, 1.84], [0.19, 4.0, 3.66], [3.25, 1.17, 7.17], [5.39, 0.39, 8.2], [8.92, 8.45, 4.74], [2.94, 10.02, 3.28], [9.73, 4.41, 9.36], [6.59, 5.96, 3.21], [3.08, 4.15, 8.58], [1.37, 6.27, 9.14], [6.18, 3.41, 5.07], [7.31, 6.03, 5.82], [0.47, 7.43, 6.01], [3.25, 9.89, 8.17], [9.64, 3.1, 0.62], [0.51, 0.19, 10.15], [8.65, 0.79, 8.9], [6.0, 5.91, 8.65], [8.19, 3.56, 3.09], [2.05, 4.3, 0.92], [7.97, 1.54, 5.75]], "Si": [[3.64, 8.99, 4.26], [6.82, 6.65, 1.77], [2.18, 5.51, 7.99]]}}, "density": {"method": "The volume that VASP's r²SCAN+rVV10 gave after the learned potential's quench.", "known_error": "It was 4% from the measured density (root mean square) in 45 oxide glasses and dense films.", "g_per_cm3": 3.72}, "thermal_conductivity": {"method": "Calculated by the harmonic theory of Allen and Feldman, in r²SCAN+rVV10 without spin, by our plane-wave PAW DFT code. That relaxed the cell's atoms again at its volume, to 0.003 eV/Å, and found its force constants by perturbation theory, at 500 eV and Γ. They were interpolated to 4×4×4 wavevectors, with the long-ranged forces of the Born charges. A mode's diffusivity sums its couplings to the others by the heat flux, and we gave that sum's delta function a Gaussian's standard deviation of 1.3 meV, which is four spacings of the lower half of the modes. The modes have Bose–Einstein statistics, and the structure is frozen at every temperature. Anharmonicity, the long free paths of sound waves, any electrons' heat and a film's interfaces are left out.", "known_error": "It usually reads low, and it failed its check on films. For about 55 bulk oxide glasses at room temperature, it gave a median 0.8 of the measured value, and 0.65 to 1.1 for eight in ten. About a quarter of those were measured as diffusivities, which we multiplied by our own heat capacities. For 19 oxide and nitride films the median was 0.8 too, but that range was 0.5 to 1.6, and it predicted the changes between one laboratory's films no better than assuming none. In–Zn and In–Ga–Zn oxides read 0.45 to 0.75, and no oxide of Hf or Zr could be checked. Other temperatures are nearly unchecked, and the cold values can be much lower still, as Si₃N₄'s was at 100 K.", "at_300_k_w_per_m_k": 0.735, "along_x_y_and_z_at_300_k_w_per_m_k": [0.726, 0.79, 0.688], "by_temperature_w_per_m_k": {"100 K": 0.404, "150 K": 0.547, "200 K": 0.637, "250 K": 0.695, "300 K": 0.735, "400 K": 0.785, "500 K": 0.816, "600 K": 0.835}}, "dielectric_response": {"method": "Perturbation theory in r²SCAN+rVV10 by our DFT code, on a shifted 2×2×2 mesh, with the ions' part from the harmonic modes at Γ. One soft mode can dominate that part in a cell.", "known_error": "These weren't themselves checked against measurements. In 356 oxide cells both constants were a median 2% above those of a method in VASP, whose static constant erred by about 25% against measured oxides. That one was 1.6 to 1.8 times too high for five of nine films with much La or Zr, and only 0.4 to 0.6 of the four highest measured constants, those of Nb₂O₅, SrTa₂O₆, LaLuO₃ and a bismuth borate.", "electronic_dielectric_constant": 2.97, "static_dielectric_constant": 10.3, "mean_born_charges_e": {"B": 2.1, "La": 3.98, "Mg": 2.05, "O": -1.85, "Si": 2.97}}, "run_times": ["r²SCAN+rVV10 relaxation, perturbation theory with a field and Allen–Feldman sums in our DFT code (103 atoms): 451 s on 16 vCPUs (AMD EPYC)."]}